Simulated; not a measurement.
{"what": "the Y 3d, O 1s and Mo 3d XPS lines at a defect", "defect": "Y in place of Al", "place": "2.4 Å from the electrode's outer plane at interface 1", "stack": "amorphous Al₂O₃ between Mo(110) electrodes with 6.2 more O per nm²", "series": ["XPS lines: Impurities in place of the oxide's cation at interface 1, in a stack of amorphous Al₂O₃ between Mo(110) electrodes with 6.2 more O per nm², by the element", "XPS lines: Y in place of the oxide's cation at the interface, for amorphous Al₂O₃ between electrodes, by the electrode"], "model": "The clean cell has 259 atoms and an area of 112 Å², with sides of 10.3 and 10.9 Å. It repeats the electrode and the oxide with no vacuum, so it's a shorted capacitor with two interfaces, whose outer planes of metal are 19.3 Å apart. The electrode is 5 atomic planes of bcc Mo(110). It has r²SCAN's lattice. The oxide has 7 O atoms beyond its formula for each interface. So thin a glass lies partly in layers along the electrodes. The learned potential PET-MAD melted the oxide and cooled it over 19 ps to its bulk's density, with springs that kept the electrode whole and the layers from mixing. r²SCAN took one of 3 such stacks, in which less space charge was frozen than in the lowest, tried 14 local disturbances on it (none of the last round lowered it by over 0.06 eV), and relaxed its atoms and period. It is one model, and a real interface has many structures. A barrier comes from a straight line through the oxide's inner potentials, extended towards the metal, though in a glass they can bend. ", "method": "XPS binding energies by ΔSCF in VASP 6.6.1, with plane waves to 420 eV and PAW potentials, in the meta-GGA r²SCAN, the meta-GGA LAK and the GGA PBEsol, each self-consistent. A binding energy is the total energy with one core electron taken from one atom, less the ground state's, with the atoms held. The valence electrons relax about the hole. The hole is spherical and has no spin, and the other core electrons are frozen, so there are no multiplets, spin–orbit splittings, satellites or widths. The structures were relaxed beforehand in our DFT code's r²SCAN. The runs have the one k-point (¼, ¼, 0), 0.2 eV of Gaussian smearing and no spin. The electron goes to the Fermi level, so the cell stays neutral. The hole's periodic images are removed by this study's own model of a Gaussian charge between grounded plates, with the oxide's calculated optical permittivity. The metal's electrons screen the hole, partly on its own atom, whose gain is counted in the bands within about 1 eV of the Fermi level. Holes are made only in the metal and within about 5.5 Å of it, since in so small a cell a further one and its images can pull the oxide's conduction band down to the Fermi level. The defect has the lowest form that a search found near its site, from starts that were built by rule or proposed by learned potentials. It's named as it was built, and its bonds show what it became. Only a few of the added and near atoms have a hole. Most near ones were picked for a bond to an added atom or for the largest change of their potential in our DFT code, so they aren't typical. The Fermi level sets its charge. Its own images are removed by that model too, with the static permittivity and a charge that is fitted to the far atoms' levels. The PAW files are Al_GW, Mo_sv, O and Y_sv. Where mixing didn't settle, a run went on by direct minimisation, and any error from FEXCP is that first try's.", "known_errors": "Against measurements, this study's HSE06 values (r²SCAN's at metals) were off on average by 0.32 eV (28.4%) in 55 shifts of atoms at interfaces or defects (with the right sign in 50 of the 51 of 0.3 eV or more), 0.33 eV (12.1%) in 16 shifts between layers (with the right sign in 16 of the 16 of 0.3 eV or more) and 0.42 eV (42% of a typical shift of 1 eV) in 38 lines counted from another element's or from a metal's Fermi level. Our marks are 25% with nine right signs in ten for each of the first two groups, and 0.5 eV for the third. By those, the first misses. Without GeO₂'s values, whose miss led us to change Ge's PAW file, the first group was 0.29 eV (26.6%) off, and the first misses. 49 more measured values have no calculated one. A measured peak's assignment to a bonding is itself often inferred, and some were measured on another shell, as Ga's and Ge's 3d. Of the shifts in the first two groups, O's 12 were 0.50 eV (32.1%) off. As a test of the frozen core, HSE06's shifts between gas molecules were set against all-electron ΔSCF in PySCF: Y 3d was, in one shift, 0.09 eV (8%) too large; O 1s was, on average over 15 shifts, 0.02 eV (1%) off; Mo 3d was, in one shift, 0.33 eV (7%) too large. The oxide's binding energies include this model's interface dipole, and are probably too high: against 18 measurements, such stacks' barriers for electrons in our DFT code's HSE06 were 0.8 eV off on average (25%) with oxidised interfaces and 1.3 eV (42%) with stoichiometric ones, mostly too low. In r²SCAN, in two stacks on Ru, a 4 × 4 mesh of k-points lowered the metal's line by 0.12 to 0.13 eV, which can be most of a metal atom's shift, and six of the oxide's by up to 0.06 eV (6% of a shift of 1 eV). In four stacks, twice the area moved eight of the oxide's lines by −0.07 to +0.12 eV. It raised most those whose hole draws part of an electron into the oxide, as happens where the barrier is low. ", "conventions": "A shift is positive where the binding energy is higher, and counts from a layer's mean line in the clean stack: O 1s from that of the amorphous Al₂O₃ and Mo 3d from that of the electrode. A mean line is that of the layer's regular inner atoms, with their mean initial state and the mean screening of up to three of them. In the oxide they are those 3 to 5.5 Å from the metal, which screens them more than it would a thick film, and so unevenly that this zero is uncertain by a few tenths of an eV. A shift's initial-state part is that of the core's Kohn–Sham level in the ground state, and its final-state part is the rest, which comes from how the hole is screened. Each binding energy is calculated as a difference from the same line in a gas, and put on an absolute scale by the measured O 1s at 539.9 eV in H₂O (as given in Huang, J. Chem. Theory Comput., 20, 7990, 2024) and Mo 3d₅/₂ at 233.9 eV in Mo(C₅H₅)₂H₂ (as given in Wiebelhaus, Inorg. Chem.). A shift uses no measured value. Bader charges are our DFT code's, in r²SCAN, without the hole. Atoms keep their numbers in the clean stack. A depth counts from the plane that divides two layers, which an interface's own atoms can lie on either side of. Added atoms follow the last. A change is an atom's binding energy with the defect, less its own in the clean stack. Places in Å count from the defect's centre, with z across the layers.", "mean_lines_of_the_clean_stack": [{"line": "Mo 3d", "layer": "electrode", "inner_atoms": 16, "of_which_a_hole_counts_in_the_mean": 1, "shift_eV": "the zero", "Mo 3d₅/₂ binding energy from the Fermi level, eV": {"r²SCAN": 228.07, "LAK": 228.12, "PBEsol": 228.13}, "standard_deviation_of_their_initial_state_shifts_in_PBEsol_eV": 0.01}, {"line": "O 1s", "layer": "amorphous Al₂O₃", "inner_atoms": 34, "of_which_a_hole_counts_in_the_mean": 3, "shift_eV": "the zero", "O 1s binding energy from the Fermi level, eV": {"r²SCAN": 531.95, "LAK": 531.96, "PBEsol": 531.96}, "standard_deviation_of_their_initial_state_shifts_in_PBEsol_eV": 0.45, "part of the line that is screening by the other layers, in the continuum model, eV": -0.55}], "the_same_atoms_in_the_clean_stack": [{"atom": "O227", "place": "3.2 Å into the amorphous Al₂O₃ from the electrode's outer plane at interface 1", "bonds_angstrom": {"Al225": 1.723, "Al113": 1.843, "Al222": 1.894}, "bond_angles_degrees": [95, 120, 143], "bader_charge": -1.71, "O 1s shift, eV": {"r²SCAN": -0.6, "LAK": -0.63, "PBEsol": -0.55}, "parts_of_PBEsol's_shift_eV": {"initial_state": -0.48, "final_state": -0.07}, "O 1s binding energy from the Fermi level, eV": {"r²SCAN": 531.35, "LAK": 531.34, "PBEsol": 531.41}, "its_gain_of_electrons_with_the_hole_in_r²SCAN": 0.0}, {"atom": "Mo80", "place": "in the electrode's outer plane at interface 1", "bonds_angstrom": {"O247": 2.18, "O165": 2.543, "Mo79": 2.597, "Mo64": 2.676, "Mo67": 2.679, "Mo76": 2.707, "Mo71": 2.81, "Mo49": 2.873, "Mo59": 3.012, "Mo78": 3.053, "Mo54": 3.206}, "bader_charge": 0.24, "Mo 3d shift, eV": {"r²SCAN": 0.13, "LAK": 0.12, "PBEsol": 0.1}, "parts_of_PBEsol's_shift_eV": {"initial_state": 0.23, "final_state": -0.13}, "Mo 3d₅/₂ binding energy from the Fermi level, eV": {"r²SCAN": 228.2, "LAK": 228.24, "PBEsol": 228.23}}], "with_the_defect": [{"place": "2.4 Å into the amorphous Al₂O₃ from the electrode's outer plane at interface 1", "new_bonds_angstrom": {"Mo80–Y260": 3.46, "O97–Y260": 2.12, "O150–Y260": 2.39, "O214–Y260": 2.14, "O227–Y260": 2.17, "O251–Y260": 2.21}, "broken_bonds_angstrom": {"Mo80–O165": 2.88, "O147–Al217": 2.76}, "atoms_with_a_hole": [{"atom": "Y260", "which": "added", "place": "2.4 Å into the amorphous Al₂O₃ from the electrode's outer plane at interface 1", "bonds_angstrom": {"O97": 2.123, "O214": 2.139, "O227": 2.169, "O251": 2.205, "O150": 2.386, "Mo80": 3.463}, "bader_charge": 2.13, "Y 3d binding energy from the Fermi level, less that of gaseous YF₃ from the vacuum, eV": {"r²SCAN": -9.16, "LAK": -9.06, "PBEsol": -9.15}, "its_gain_of_electrons_with_the_hole_in_r²SCAN": 0.32}, {"atom": "O227", "which": "bonded to the added Y", "place": "3.4 Å into the amorphous Al₂O₃ from the electrode's outer plane at interface 1", "bonds_angstrom": {"Al225": 1.717, "Al222": 1.882, "Y260": 2.169}, "bond_angles_degrees": [96, 109, 153], "bader_charge": -1.63, "O 1s shift, eV": {"r²SCAN": -1.03, "LAK": -1.04, "PBEsol": -0.96}, "parts_of_PBEsol's_shift_eV": {"initial_state": -0.75, "final_state": -0.21}, "O 1s binding energy from the Fermi level, eV": {"r²SCAN": 530.92, "LAK": 530.92, "PBEsol": 531.0}, "its_gain_of_electrons_with_the_hole_in_r²SCAN": 0.0, "change_eV": {"r²SCAN": -0.43, "LAK": -0.41, "PBEsol": -0.41}, "parts_of_PBEsol's_change_eV": {"initial_state": -0.26, "final_state": -0.15}}, {"atom": "Mo80", "which": "bonded to the added Y", "place": "in the electrode's outer plane at interface 1", "bonds_angstrom": {"O247": 2.191, "Mo79": 2.612, "Mo64": 2.663, "Mo67": 2.679, "Mo76": 2.726, "Mo71": 2.761, "Mo49": 2.806, "Mo78": 3.032, "Mo59": 3.047, "Mo54": 3.123, "Y260": 3.463}, "bader_charge": 0.14, "Mo 3d shift, eV": {"r²SCAN": 0.02, "LAK": 0.02, "PBEsol": -0.01}, "parts_of_PBEsol's_shift_eV": {"initial_state": 0.13, "final_state": -0.14}, "Mo 3d₅/₂ binding energy from the Fermi level, eV": {"r²SCAN": 228.08, "LAK": 228.14, "PBEsol": 228.11}, "change_eV": {"r²SCAN": -0.11, "LAK": -0.1, "PBEsol": -0.12}, "parts_of_PBEsol's_change_eV": {"initial_state": -0.1, "final_state": -0.02}}], "near_atoms_angstrom": {"Y260": [0.0, 0.0, 0.0], "O97": [0.26, 1.86, 0.99], "O214": [0.66, -1.29, 1.58], "O227": [-1.81, -0.61, 1.02], "O251": [1.83, -0.15, -1.22], "O150": [-0.49, -1.98, -1.24], "Mo67": [0.95, 1.11, -2.62], "Al222": [-1.0, -1.87, 2.16], "Al225": [-3.07, 0.48, 0.6], "Mo71": [-1.62, -0.95, -2.59], "O168": [2.78, 0.61, 1.49], "Mo70": [1.22, -1.75, -2.47], "O247": [-2.98, 0.64, -1.19], "Al226": [2.27, -0.96, 2.19], "Al142": [1.88, 2.23, 1.7], "Mo80": [-1.64, 1.81, -2.46], "O147": [-2.8, 2.15, 1.11]}, "PBEsol's initial-state changes of the near atoms' lines, with no hole, eV": {"O97 1s": -0.1, "O214 1s": -0.22, "O227 1s": -0.26, "O251 1s": 0.0, "O150 1s": 0.01, "Mo67 3d": -0.12, "Al222 2p": -0.18, "Al225 2p": -0.28, "Mo71 3d": -0.08, "O168 1s": 0.08, "Mo70 3d": 0.05, "O247 1s": -0.01, "Al226 2p": 0.02, "Al142 2p": 0.05, "Mo80 3d": -0.1, "O147 1s": -0.4}}], "agreement_of_the_functionals_on_the_changes": {"margin": 0.1, "all methods": {"on_each_atom's_sign": {"agree": 1, "disagree": 0, "too_close_to_tell": 1}, "on_each_pair's_order": {"agree": 1, "disagree": 0}}, "LAK against r²SCAN": {"on_each_atom's_sign": {"agree": 1, "disagree": 0, "too_close_to_tell": 1}, "on_each_pair's_order": {"agree": 1, "disagree": 0}, "mean_difference": 0.015, "mean_absolute_difference_as_percent_of_the_mean_size": 5.6, "mean_absolute_difference_in_changes_between_atoms_as_percent_of_their_mean_size": 3.1}, "PBEsol against r²SCAN": {"on_each_atom's_sign": {"agree": 2, "disagree": 0}, "on_each_pair's_order": {"agree": 1, "disagree": 0}, "mean_difference": 0.005, "mean_absolute_difference_as_percent_of_the_mean_size": 5.6, "mean_absolute_difference_in_changes_between_atoms_as_percent_of_their_mean_size": 9.4}}, "median minutes for one hole on 32 CPUs, with each functional starting from the last one's orbitals": {"PBEsol": 9.1, "r²SCAN": 5.9, "LAK": 5.7}, "run_times": ["single points of the ground state in VASP, in PBEsol, then r²SCAN, then LAK, 2 runs (259 atoms): 910 to 1,328 s each on 32 vCPUs (AMD EPYC, Intel Xeon).", "single points with a core hole in VASP, in PBEsol, then r²SCAN, then LAK, 9 runs (259 atoms): 802 to 1,702 s each on 32 vCPUs (AMD EPYC, Intel Xeon)."]}